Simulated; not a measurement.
{"formula": "BaCa3Pt", "space_group": "Pm-3m", "property": "magnetic ground state among collinear orders", "method": {"name": "r²SCAN", "program": "dft", "known_error": "On metals with no moment on V to Ni or in an f shell in our tests, it told rightly whether a magnet has a net moment or is an antiferromagnet in 4 of 7, gave moments to 7 of 18 that have no magnetic order, and made weak magnets' moments several times too large. Its competing phases and elements may have used any of our builds. Put on one zero, their energies agreed within 0.13 meV per atom in nine of ten, but about one magnetic run in fifty ended in another state."}, "notes": ["The moments are spins alone, and a site's is that within a sphere whose radius is about 0.4 of its atom's shortest bond.", "The values with spin–orbit coupling rest on a further run, with no atom moved and the spins started along c. All the others leave it out.", "r²SCAN can give a metal moments that are too large, or that the real one lacks, and can choose the wrong order."], "caution": "Some of these results are doubtful; see the notes after them.", "values": {"magnetic_order": "ferromagnetic", "kind_of_order_is_decided_in_this_method": true, "net_moment_μB_per_formula_unit": 0.51, "magnetisation_T": 0.031, "site_moments_μB": {"Ba": 0.18, "Pt": 0.1}, "spin_polarisation_at_fermi_level_percent": -30, "with_spin_orbit": {"sizes_of_spin_moments_μB": {"Ba": 0.24}, "net_spin_moment_μB_per_formula_unit": 0.89}, "without_it_on_the_same_k_points": {"sizes_of_spin_moments_μB": {"Ba": 0.24}, "net_spin_moment_μB_per_formula_unit": 0.88}, "list_of_orders": [{"order": "parallel spins", "energy_meV_per_magnetic_atom": 0}, {"order": "no moments", "energy_meV_per_magnetic_atom": 43}]}, "structure": {"cell": {"a": 5.76}, "sites": [["Ba", "1a", 0, 0, 0], ["Ca", "3c", 0, 0.5, 0.5], ["Pt", "1b", 0.5, 0.5, 0.5]], "relaxed_in": "r²SCAN", "starting_structure": "a calculated one from the Alexandria database"}, "ground_state": {"method": "r²SCAN", "program": "dft", "energy_above_hull_meV_per_atom": 32}, "notes_on_the_results": {"notes": ["By their coarse meshes of k-points, the list's energies can be several meV off.", "The polarisation is averaged over about 0.1 eV, and is negative since it favours the minority spin.", "This is the lowest state found from four collinear starts. The list's distances and energies, per Pt, are from rougher runs with fewer k-points, on the structure relaxed from parallel spins. With the two compared states relaxed and with the full k-points, the best other state lies 53 meV per Pt higher. Most of the moment lies outside the spheres of the atoms that count as magnetic, so these energies aren't couplings between those atoms' spins.", "Its states at the Fermi level have no value with spin–orbit coupling, since the ground state and the further runs with it and without it don't all have the same net moment, which may or may not be the coupling's doing."]}}